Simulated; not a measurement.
{"property": "adsorption energy", "adsorbate": "SiHMe3", "adsorbate_name": "trimethylsilane", "adsorbate_formula": "C3H10Si", "surface": "bare Cu₂O(111)", "series": ["Adsorption of trimethylsilyl compounds, Me3SiX, on bare Cu₂O(111), changing the group X", "Adsorption of the methylsilanes on bare Cu₂O(111), changing the number of methyl groups", "Adsorption of SiHMe3 on bare oxides, changing the oxide"], "definition": "The energy of the slab with one adsorbate, less those of the relaxed clean slab and the free adsorbate, so that a negative one means binding. It has no zero-point, thermal or spin–orbit term.", "method": "Plane-wave PAW DFT, with a dipole correction and Gaussian smearing of 0.01 eV, extrapolated to none. r²SCAN+rVV10 relaxed the slabs at a cutoff of 570 eV with the Γ point. rev-vdW-DF2, RPBE-D3, HSE06-D3 and ωB97M-V are self-consistent single points on those structures, at 510 eV (570 for ωB97M-V). D3 is the dftd3 library's, with zero damping for RPBE and Becke–Johnson damping for HSE06. The free adsorbate is in a box, at Γ, relaxed from a conformer that the learned potential OrbMol chose. The DFT code's cutoffs are the middle of a smooth edge, and its single points have its search for lower electronic states. The slab's runs have no spin, and that with the adsorbate was tested for a magnetic state.", "slab": "The slab was cut from the bulk crystal, with 4 trilayers, of which the lowest 2 are held. Its back is bare and relaxed. Its cell has 32 O and 64 Cu, and one adsorbate on one side, which is 0.81 per nm².", "search": "The learned potential PET-MAD with D3 and another learned potential proposed poses from 240 starts and 48 further moves. DFT took a few steps in 10 trials, and went on to relax 5. The search was for the whole molecule, and didn't look for its reactions, whose products may lie much lower. Starts were put in contact, so a barrier may lie between the gas and a structure here.", "known_errors": "Against 25 measured energies of small molecules on bare MgO, TiO₂ and ZnO, r²SCAN+rVV10 passed our check. It missed them by 0.12 eV on average (20% of their mean), always binding too strongly, and changes between like cases by 0.08 eV (23%). The other methods' errors in the energies were 9% in rev-vdW-DF2, 17% in RPBE-D3, 24% in HSE06-D3 and 19% in ωB97M-V. None of those adsorbates had Si, so this case counts as unchecked. In 76 adsorptions of molecules on silicon and, less often, its oxide and nitride, mostly weak ones, the mean differences from our values corrected to CCSD(T) were 8% (0.05 eV) for r²SCAN+rVV10, 10% for rev-vdW-DF2, 12% for ωB97M-V, 15% for RPBE-D3 and 17% for HSE06-D3. In 70 random cases, two searches that were at least as thorough as this one differed by over 0.05 eV in five (by up to 1.2 eV, or about 50%), and in a sixth only one of them found a minimum with the molecule whole. So a lower structure is missed in a few per cent or more. In 25 cases, 1.3 to 2 times the area moved the energy by 0.02 eV on average (1%), and 0.19 at most. In 27 cases on nine crystalline faces, a slab half as thick again moved it by 0.01 eV on average (1%) and 0.08 at most, but on rutile TiO₂(110) the thickness moved it by up to 0.3 eV (12%).", "notes": ["This is the stoichiometric face, whose singly bonded Cu have sunk sideways, 1.6 Å from their sites, and move easily. A face without them may be more stable, and wasn't tried.", "Relaxed again without the adsorbate, the slab ended 0.12 eV below its first form in r²SCAN+rVV10, and the energies count from that lower one. The search was then made again on the lowered slab, and its counts are of that second one."], "adsorption_energy_eV": {"r²SCAN+rVV10": -1.16, "rev-vdW-DF2": -0.98, "RPBE-D3": -1.27, "HSE06-D3": -1.35, "ωB97M-V": -1.21}, "agreement": "The 5 functionals agree on the sign. They span 0.37 eV, or 32% of r²SCAN+rVV10's value.", "lower_product_from_another_start": {"about": "So in r²SCAN+rVV10 the whole adsorbate is at best metastable. The barrier to this wasn't calculated and may be high, and other products may lie lower.", "binding": "It is split into C3H9Si (bonded to the surface's O) and OH (with O from the slab, with no bond to the surface). Within the adsorbate 1 Si–H bond opened. Within the slab 4 Cu–O bonds opened and 1 Cu–O bond formed.", "energy_from_the_same_zero_eV": {"r²SCAN+rVV10": -2.35, "rev-vdW-DF2": -2.16, "RPBE-D3": -2.66, "HSE06-D3": -2.43, "ωB97M-V": -2.09}}, "log10_of_the_desorption_rate_per_s": {"about": "Only an estimate, which takes the binding energy for the barrier. Its prefactor of 1e16 per second is assumed, and could be off by two or three powers of ten. Each 0.1 eV of error in the energy is about another, and r²SCAN+rVV10 mostly binds too strongly, so the true rate is probably higher, and may lie outside the range. A reaction may come first.", "150 °C": {"r²SCAN+rVV10": 2, "range_over_the_functionals": [0, 4]}, "300 °C": {"r²SCAN+rVV10": 6, "range_over_the_functionals": [4, 7]}}, "in_r²SCAN+rVV10": {"geometry": {"about": "A bond here is a distance within 0.4 Å of the sum of two covalent radii, or 0.3 Å with H.", "binding": "1 of its H is bonded to 1 Cu of the surface; its Si is bonded to 1 Cu of the surface.", "bonds_to_the_surface": {"adsorbate H (which had bonds to 1 Si) to surface Cu (which had bonds to 1 O)": {"ang": [1.56], "bond_index_ICOBI": [0.17]}, "adsorbate Si (which had bonds to 3 C and 1 H) to surface Cu (which had bonds to 1 O)": {"ang": [2.75], "bond_index_ICOBI": [0.14]}}, "height_of_its_lowest_Si_over_the_outermost_O_ang": 2.1, "its_most_changed_bonds_free_and_adsorbed_ang": {"Si–H": [[1.492, 1.57]], "Si–C": [[1.87, 1.86], [1.87, 1.861], [1.87, 1.864]]}, "largest_move_in_the_slab_but_for_H_ang": {"Cu": 0.66}, "shortest_distance_to_its_periodic_images_ang": 7.25}, "parts_of_the_energy_eV": {"straining_the_slab": 0.18, "straining_the_adsorbate": 0.18, "joining_the_two_in_those_shapes": -1.52}, "rVV10's_term_within_the_whole_eV": -0.36, "bader_charges_e": {"net_on_the_adsorbate's_atoms": 0.09, "at_its_closest_bonds_before_and_after": {"adsorbate H (which had bonds to 1 Si)": [-0.72, -0.65], "adsorbate Si (which had bonds to 3 C and 1 H)": [2.9, 2.87], "surface Cu (which had bonds to 1 O)": [0.33, 0.43]}}, "dipole_of_the_free_adsorbate_debye": 0.62, "shift_of_the_vacuum_level_on_adsorption_eV": -0.69, "structure": {"about": "In Å, from the slab's nearest atom, with z along the outward normal.", "cell_ang": [[11.965, 0.0, 0.0], [-5.982, 10.362, 0.0], [0.0, 0.0, 30.0]], "adsorbate": ["Si -0.08 0.33 2.73", "H 0.22 0.86 1.29", "C -1.82 0.85 3.12", "H -2.02 1.88 2.78", "H -1.99 0.82 4.20", "H -2.55 0.19 2.64", "C 1.20 1.37 3.60", "H 1.05 2.43 3.37", "H 2.20 1.08 3.27", "H 1.14 1.24 4.68", "C 0.21 -1.49 3.02", "H 1.20 -1.79 2.67", "H 0.16 -1.67 4.10", "H -0.55 -2.11 2.54"], "nearest_atoms_of_the_slab": ["Cu 0.00 0.00 0.00", "Cu -1.16 -2.35 -0.10", "Cu -2.61 0.05 -0.11", "O -2.70 -1.64 0.54", "Cu 1.72 -2.00 -0.07", "O 2.94 -0.87 0.67", "Cu 2.96 0.81 0.06", "Cu -1.37 3.11 0.01", "O 0.39 0.49 -1.80", "Cu 1.40 3.53 -0.03", "O -2.68 1.87 -0.39", "O 0.42 -3.26 -0.40", "O -0.12 4.21 0.69", "O 2.94 2.59 -0.43", "Cu -4.24 2.78 0.03"]}}, "orbital_levels_from_the_vacuum_eV": {"about": "A thin slab's edges differ from a thick crystal's, and may be those of either face. An empty level within 1.2 eV of the vacuum is left out.", "r²SCAN+rVV10": {"free_adsorbate": {"highest_filled": -7.49}, "clean_slab_on_the_mesh": {"highest_filled": -5.03, "lowest_empty": -4.17}, "with_the_adsorbate_on_the_mesh": {"highest_filled": -4.34, "lowest_empty": -3.45, "shares_of_those_on_the_adsorbate": [0.0, 0.01]}}, "HSE06": {"free_adsorbate": {"highest_filled": -8.15}, "clean_slab_on_the_mesh": {"highest_filled": -5.62, "lowest_empty": -3.61}, "with_the_adsorbate_on_the_mesh": {"highest_filled": -4.97, "lowest_empty": -2.94, "shares_of_those_on_the_adsorbate": [0.0, 0.01]}}}, "runs_below": "They are those on the slab with its adsorbate, and any that ran out of memory. The references' had like inputs, and are left out with their warnings. The first steps were stopped after six on purpose, which the DFT code can call a failure.", "run_times": ["relaxations with a learned potential, and not DFT, 2 runs (110 atoms): 32 to 42 s each on one shared H100.", "search for poses with the learned potential PET-MAD-S 1.6.0 and D3, 2 runs (110 atoms): 1,019 to 1,208 s each on 16 vCPUs (AMD EPYC, Intel Xeon).", "r²SCAN+rVV10 first steps from several poses in the DFT code, 7 runs (110 atoms): 227 to 1,128 s each on 8 vCPUs (AMD EPYC, Intel Xeon).", "r²SCAN+rVV10 relaxation, 10 runs (110 atoms): 73 to 1,389 s each on 8 vCPUs (AMD EPYC, Intel Xeon).", "r²SCAN+rVV10 single point, 3 runs (110 atoms): 248 to 789 s each on 8 vCPUs (AMD EPYC, Intel Xeon).", "run in the DFT code that needed more memory, 5 runs: 145 to 1,689 s each on 8 vCPUs (AMD EPYC, Intel Xeon).", "r²SCAN+rVV10 single point, 3 runs (110 atoms): 314 to 904 s each on 16 vCPUs (AMD EPYC, Intel Xeon).", "rev-vdW-DF2 and RPBE single points, 2 runs (110 atoms): 82 to 164 s each on 8 vCPUs (Intel Xeon).", "HSE06 single point, 2 runs (110 atoms): 2,036 to 2,609 s each on 8 vCPUs (Intel Xeon).", "ωB97M-V single point, 2 runs (110 atoms): 1,450 to 2,410 s each on 16 vCPUs (Intel Xeon)."]}